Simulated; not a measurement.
{"formula": "Y2O2S", "space_group": "Immm", "property": "effective masses", "method": {"name": "r²SCAN without spin–orbit coupling or phonons, as the bare bands' conductivity masses, averaged over each edge's carriers at 300 K", "program": "The DFT code and BoltzTraP2 26.3.1", "known_error": "In our tests against HSE06 with spin–orbit coupling, r²SCAN's mean masses were 8% off for the electrons of 12 semiconductors and 13% off for the holes of nine, which were mostly too light."}, "notes": ["A carrier's mass is the harmonic mean over directions.", "The distance to the next band is the least at one k-point, among the states within 0.1 eV of the edge.", "Coordinates of k are in the reciprocal axes of the conventional cell.", "The remaining notes are on the crystal's structure and ground state.", "The gap in r²SCAN is typically 20 to 30% too narrow, by our tests."], "structure": {"cell": {"a": 3.758, "b": 4.185, "c": 12.306}, "sites": [["Y", "4i", 0, 0, 0.165], ["O", "4j", 0.5, 0, 0.2703], ["S", "2b", 0, 0.5, 0.5]], "relaxed_in": "r²SCAN", "starting_structure": "a calculated one from the Alexandria database"}, "values": {"electron_mass_mₑ": 0.65, "electron_masses_by_direction_mₑ": {"along a": 0.38, "along b": 0.8, "along c": 1.5}, "electron_density_of_states_mass_mₑ": 0.88, "effective_density_of_conduction_states_at_300_K_per_cm3": 2.1e+19, "conduction_bottom_at": "zone-boundary point k = (0, 0, 1)", "distance_to_the_next_conduction_band_eV": 0.7, "hole_mass_mₑ": 1.8, "hole_masses_by_direction_mₑ": {"along b": 0.75, "along a": 3.7, "along c": 22}, "hole_density_of_states_mass_mₑ": 4.5, "effective_density_of_valence_states_at_300_K_per_cm3": 2.4e+20, "valence_top_at": "near k = (0.44, 0, 0.04)", "distance_to_the_next_valence_band_eV": 1.14}, "ground_state": {"method": "r²SCAN", "program": "dft", "energy_above_hull_meV_per_atom": 79, "magnetic_order": "none"}, "notes_on_the_results": {"notes": ["The remaining notes are on the crystal's structure and ground state.", "The crystal lies 79 meV per atom above another structure of this formula, one from the Materials Project in space group P-3m1."]}, "run_times": {"this_property": ["r²SCAN single point with band energies, 6 runs (5 atoms, 120 k-points): from 6 s (bands at 1 k-point) to 11 s (bands at 320 k-points) on 4 vCPUs (AMD EPYC), summing to 54 s.", "BoltzTraP2, band interpolation and Boltzmann transport (5 atoms, 2 bands, 610 irreducible k-points): 10 s on 4 vCPUs (AMD EPYC).", "Together these used 4.3 vCPU-minutes."]}}